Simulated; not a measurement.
{"formula": "La6ZnBi2", "space_group": "P-62m", "property": "Bader charges", "method": {"name": "r²SCAN+rVV10, with Bader's analysis of the density", "program": "our DFT code", "known_error": "In our tests on over 100 crystals, our DFT code's and VASP's mean charges of an element differed by 0.01 e in the median, and by about 0.3 e at most, in perchlorates, where our DFT code's match a calculation with all the electrons."}, "notes": ["Sites are numbered by element in the order of the structure's list, and are given only where an element's atoms differ by 0.05 e or more.", "A Bader charge is not an oxidation state: in a salt it's usually smaller, and in an alloy it also counts how the atoms share the space.", "Our own script averages the atoms' charges, and gives any maximum of the density on a bond between two like atoms of a non-metal or metalloid to those atoms.", "Electrons between the atoms, as in an electride, count as an atom's unless the density has a maximum there.", "The values leave out spin–orbit coupling.", "The remaining notes are on the crystal's structure and ground state.", "r²SCAN+rVV10 can give a metal moments that are too large, or that the real one lacks, and can choose the wrong order."], "structure": {"cell": {"a": 8.767, "c": 4.536}, "sites": [["La", "3f", 0.4152, 0, 0], ["La", "3g", 0.7603, 0, 0.5], ["Zn", "1a", 0, 0, 0], ["Bi", "2d", "1/3", "2/3", 0.5]], "relaxed_in": "r²SCAN+rVV10", "starting_structure": "a calculated one from the Alexandria database"}, "values": {"mean_charges_e": {"La": 0.88, "Zn": -1.72, "Bi": -1.77}, "charges_of_unlike_sites_e": {"La1": 0.96, "La2": 0.79}, "mean_basin_volumes_Å3": {"La": 30.4, "Zn": 31.5, "Bi": 44.0}}, "ground_state": {"method": "r²SCAN+rVV10", "program": "our DFT code", "energy_above_hull_meV_per_atom": 18, "magnetic_order": "ferromagnetic"}, "run_times": {"this_property": ["Our DFT code, r²SCAN+rVV10 single point with Bader charges, 2 runs (9 atoms, 396 k-points, spin-polarised): 52 s to 1.8 min each on 16 vCPUs (AMD EPYC)."]}}